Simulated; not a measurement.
{"step": "MoCl4* + SiI3* → MoCl3* + SiClI3*", "face": "tetragonal MoSi₂(110)", "about": "Part of a network of reactions for the thermal atomic layer deposition of MoSi2 on itself. The slab was cut from the crystal at rev-vdW-DF2's lattice (a = 3.215, c = 7.867 Å), and is 6.8 Å thick, with its lowest 50% of atoms held and Mo and Si outermost. In rev-vdW-DF2 its surface energy is 8% above that of the lowest face that was tried, (112), at chemical potentials midway between those of the film's equilibria with its two neighbouring solids. In rev-vdW-DF2's tests of this slab with Cl, CO and an adatom, a finer k-mesh than the energies' moved an energy of adsorption by up to 0.005 eV (0.2%), a wider cell (where the site was the same) by 0.007 eV (0.3%), and more held layers by 0.04 eV (2.1%), where the percentages are of those energies' mean size. The film is taken to be this form of the crystal, though it may grow in another, or be amorphous.", "method": "Plane-wave PAW DFT in our DFT code. rev-vdW-DF2 made the structures and vibrations, from starts that learned potentials proposed, and r²SCAN+rVV10, optB88-vdW and RPBE are single points on those structures. optB88-vdW is close kin to rev-vdW-DF2, so their agreement shows little, and RPBE has no dispersion, so it binds large fragments too weakly. A star marks what is adsorbed. Each fragment is alone in its cell on a clean face, where a film that grows is crowded and rough. Energies are electronic, with no zero-point energy unless they say so. The slab is Mo28Si56, with its lowest 42 atoms held, in a cell of 1.25 nm² by 25 Å, with a dipole correction. Its k-mesh is 2×2 shifted for structures and 3×3 for energies, which are extrapolated from a Gaussian smearing of 0.2 eV. Each energy had a search for lower electronic states. rev-vdW-DF2's also tested for a magnet, and the other methods have spin only where it found one. Wavenumbers are with the slab held still, so by the reduced mass the stretch of a bond to one of its atoms is too low, by up to about half where that atom is much the lighter. Reactants and products are each at their lowest found, and apart, from runs that aren't among those timed here. For a metal complex that any cycle doses, a whole silane, H2, O2, O3 and N2O, that is only among the forms in which it lands from the gas. Atoms count as bonded within 1.22 times the sum of their covalent radii plus 0.1 Å, and hollows of different stacking aren't told apart.", "search": "The learned potential PET-MAD began 18 scans and 40 guesses with the bonds half made, and refined the lowest, which it also tried at 24 other places. Another learned potential climbed from 32 copies of the lowest tops. DFT tried 1 of the lowest paths, and a lower one may exist. Moves between sites and conformers are taken to be faster than the step. One calculator jumped between all these structures, which is the likely cause of any warning on its trajectory's energy.", "known_errors": ["Against 15 barriers of small molecules on Ru, Rh, Ir and NiAl, derived from measurements (three are those of functionals that match molecular beams, one of them RPBE), the mean absolute error was 0.41 eV (46% of the mean size) in rev-vdW-DF2, 0.50 (55%) in r²SCAN+rVV10, 0.35 (39%) in optB88-vdW and 0.16 (18%) in RPBE. On average rev-vdW-DF2 put the 7 from the gas 0.56 eV (77%) too low, the 5 splittings on the surface 0.29 eV (31%) too low and the 3 recombinations 0.28 eV (22%) too high. In rev-vdW-DF2, 29 differences between them of over 0.2 eV (0.87 on average) were 58% off, and 86% had the right sign. So rev-vdW-DF2 missed our pass mark (0.2 eV and 25%, with differences under 50% off and 85% right in sign). RPBE met it. Trends between faces are barely tested. No measured case had a halogen, a precursor or a large ligand, or was on Mo or a silicide.", "In all 26 whole reactions that were checked against tabulated enthalpies (of metal halides, carbonyls and RuO₄), all four methods put the way from the gaseous precursor to the film too far uphill, by a mean 1.6 to 1.9 eV a molecule (47% to 57% of the mean size). Their spread doesn't show this error, and how it's shared among the steps is unknown.", "A random 162 steps were searched again on PET-MAD alone, about three times as hard and from another seed. In rev-vdW-DF2 its top was over 0.1 eV lower (about 14% of a typical barrier) in 24, and that much higher in 11. Only 10 of the lower ones were converged saddles that lead to the products, and those were at most 0.5 eV lower.", "As a test of the program alone, VASP made r²SCAN+rVV10 single points on the same structures for 1099 steps of smaller fragments without spin. Its barriers differed from our DFT code's by a mean 0.004 eV (0.6% of their mean size), and by at most 0.03."], "outcome": "The top is a saddle that was converged on DFT's forces, with a negative curvature along its mode. DFT relaxations from its two sides gave the structures before and after it. Those could stop at 0.05 eV/Å, so either may be a shelf and no true minimum.", "top_above_the_reactants_eV": {"rev-vdW-DF2": 1.33, "r²SCAN+rVV10": 1.37, "optB88-vdW": 1.2, "RPBE": 1.37, "range": "0.17 eV, 13% of their mean size (0.17 eV without RPBE)"}, "reaction_energy_eV": {"rev-vdW-DF2": 0.9, "r²SCAN+rVV10": 0.85, "optB88-vdW": 0.82, "RPBE": 0.77, "range": "0.13 eV, 16% of their mean size (0.08 eV without RPBE)", "signs": "agree"}, "rates": {"about": "By transition-state theory, at kT/h over the highest in free energy of the top and the two sides, with no tunnelling, diffusion or count of equivalent paths. Where two fragments meet, a constant is per site, and is to be multiplied by both coverages. The adsorbate's atoms vibrate harmonically on a rigid slab, with imaginary modes and those under 50 cm⁻¹ raised to that, which understates the entropy of what is loosely bound.", "°C": [200, 300, 400], "forward": {"rev-vdW-DF2_zero_point_change_to_the_top_eV": -0.02, "rev-vdW-DF2_prefactor_over_the_top_at_300_°C_per_s": "1.2e+13", "log10_rate_constant_per_s": {"rev-vdW-DF2": [-0.9, 1.6, 3.3], "r²SCAN+rVV10": [-1.3, 1.3, 3.0], "optB88-vdW": [0.4, 2.7, 4.3], "RPBE": [-1.3, 1.2, 3.0], "range": [1.7, 1.5, 1.3], "range_without_RPBE": [1.7, 1.4, 1.3]}}, "backward": {"rev-vdW-DF2_zero_point_change_to_the_top_eV": -0.01, "rev-vdW-DF2_prefactor_over_the_top_at_300_°C_per_s": "3.7e+12", "log10_rate_constant_per_s": {"rev-vdW-DF2": [8.2, 9.0, 9.5], "r²SCAN+rVV10": [7.2, 8.2, 8.8], "optB88-vdW": [8.6, 9.3, 9.8], "RPBE": [6.3, 7.4, 8.2], "range": [2.3, 1.9, 1.6], "range_without_RPBE": [1.4, 1.1, 1.0]}}}, "in_rev-vdW-DF2": {"apart": {"MoCl4*": "Mo to 2 Mo and 2 Si; Cl to 1 Mo (×4)", "SiI3*": "I to 1 Mo (×2); Si to 1 Mo and 1 Si", "MoCl3*": "Mo to 2 Mo and 2 Si; Cl to 1 Mo (×3)", "SiClI3*": "Si to 1 Si; I to 1 Mo (×3)"}, "along_the_path": {"before": {"eV_against_the_top_on_the_structures_mesh": -0.56, "parting_Mo1–Cl5_Å": 2.44, "forming_Cl5–Si7_Å": 3.93, "bonded": "Mo to 2 Mo and 2 Si; Cl to 1 Mo (×3); Cl to 1 Mo and 1 Si; Si to 1 Si; I to 1 Mo (×2)"}, "top": {"eV_against_the_top_on_the_structures_mesh": 0.0, "parting_Mo1–Cl5_Å": 3.45, "forming_Cl5–Si7_Å": 2.65, "bonded": "Mo to 2 Mo and 2 Si; Cl to 1 Mo (×4); Si to 1 Si; I to 1 Mo (×2)"}, "after": {"eV_against_the_top_on_the_structures_mesh": -0.14, "parting_Mo1–Cl5_Å": 4.42, "forming_Cl5–Si7_Å": 2.35, "bonded": "Mo to 2 Mo and 2 Si; Cl to 1 Mo (×4); Si to 1 Si; I to 1 Mo (×2)"}}, "at_the_top": {"bonds_to_the_slab_Å": {"Mo1–Si(s)": [2.44, 2.53], "Mo1–Mo(s)": [3.06, 3.12], "Cl2–Mo(s)": [2.53], "Cl3–Mo(s)": [2.53], "Cl4–Mo(s)": [2.83], "Cl5–Mo(s)": [2.57], "Si7–Si(s)": [2.6], "I8–Mo(s)": [2.85], "I9–Mo(s)": [2.85]}, "own_bonds_Å": {"Mo1–Cl2": 2.39, "Mo1–Cl3": 2.38, "Mo1–Cl4": 2.48, "Cl5–Si7": 2.65, "I6–Si7": 2.53, "Si7–I8": 2.66, "Si7–I9": 2.77}, "bader_charge_e": -1.55, "bader_charges_e": {"Mo1": 0.86, "Cl2": -0.55, "Cl3": -0.55, "Cl4": -0.54, "Cl5": -0.59, "I6": -0.38, "Si7": 0.85, "I8": -0.31, "I9": -0.33}, "work_function_eV": {"clean": 4.45, "with_it": 5.01}, "d_band_centre_of_the_bonded_atoms_when_clean_eV": -0.11, "moment_of_the_cell_μB": 1.3, "largest_move_of_a_slab_atom_Å": 0.21, "wavenumbers_cm-1": "98i 25 31 31 43 59 65 71 71 74 83 91 106 107 109 112 138 160 177 187 203 211 218 249 295 323 332", "structure_Å": "Mo1 0.00 0.00 2.04; Cl2 0.67 2.25 2.51; Cl3 -0.30 -2.32 2.52; Cl4 -2.39 0.54 2.43; Cl5 3.31 -0.91 2.41; I6 4.78 -2.54 5.26; Si7 4.77 -3.09 2.80; I8 3.22 -5.25 2.80; I9 7.41 -3.94 2.78; Si(s) 1.43 -0.24 -0.03; Si(s) -1.18 0.25 -0.08; Mo(s) 0.56 2.27 -0.02; Mo(s) -0.29 -2.24 -0.02; Mo(s) -3.69 0.74 -0.07; Mo(s) 3.97 -0.71 -0.07; Si(s) 4.85 -3.16 0.20; Mo(s) 3.14 -5.22 -0.05; Mo(s) 7.45 -3.75 -0.06"}}, "run_times": ["a search for a fragment's poses with the learned potential PET-MAD (89 atoms): 1,693 s on 16 vCPUs (Intel Xeon).", "a search for a step's saddles with the learned potential PET-MAD (93 atoms): 2,576 s on 16 vCPUs (Intel Xeon).", "rev-vdW-DF2 search for a saddle and its ends in our DFT code, with the learned potential PET-MAD choosing the steps (93 atoms): 850 s on 16 vCPUs (AMD EPYC).", "rev-vdW-DF2 relaxation of a slab in our DFT code (84 atoms): 23 s on 16 vCPUs (AMD EPYC).", "rev-vdW-DF2 single point on a slab in our DFT code, with a search for lower electronic states, 3 runs (84 to 93 atoms): 23 to 578 s each on 16 vCPUs (AMD EPYC, Intel Xeon).", "r²SCAN+rVV10 single point on a slab in our DFT code, with a search for lower electronic states, 2 runs (84 to 93 atoms): 89 to 589 s each on 16 vCPUs (AMD EPYC, Intel Xeon).", "optB88-vdW single point on a slab in our DFT code, with a search for lower electronic states, 2 runs (84 to 93 atoms): 34 to 459 s each on 16 vCPUs (AMD EPYC, Intel Xeon).", "RPBE single point on a slab in our DFT code, with a search for lower electronic states, 2 runs (84 to 93 atoms): 37 to 206 s each on 16 vCPUs (AMD EPYC).", "searches for saddles and their ends with a learned potential, and not DFT (93 atoms): 28 s on one shared H100.", "rev-vdW-DF2 force constants of an adsorbate by finite differences in our DFT code, 2 runs (93 atoms): 548 to 1,395 s each on 16 vCPUs (AMD EPYC, Intel Xeon)."]}